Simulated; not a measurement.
{"formula": "CsNpSe2F", "space_group": "P2_1/m", "property": "refractive index and optical absorption", "method": {"name": "r²SCAN+rVV10 by independent particles, moved to HSE06's gap, without excitons, local fields, phonons or spin–orbit coupling", "program": "dft", "known_error": "We have no test on magnets, and in our tests on 54 other crystals with direct gaps over 1.2 eV, it missed the refractive index measured below the gap by 3% on average."}, "notes": ["Spin–orbit coupling, which is left out, splits a partly filled f shell, and may change the gap and this spectrum markedly.", "The onsets share the error of HSE06's gap. We have no test on such magnets, and in our tests on four magnetic dioxides of actinides HSE06 missed the measured gap by 0.3 eV on average.", "Coordinates of k are in the reciprocal axes of the conventional cell.", "The remaining notes are on the crystal's structure and ground state.", "A partly filled 5f shell has several states in r²SCAN, and a calculation can end in one that is up to 0.1 eV per atom above the lowest, with another gap and another ranking of the magnetic orders.", "The ground state's moments on neptunium are the spins alone, without the orbital moments that spin–orbit coupling brings. The real moments on neptunium, and their order, may be quite different, or they may vanish.", "r²SCAN puts the filled 5f levels of neptunium too high and the empty ones too low, so the real gap may be much wider than r²SCAN's.", "With spin–orbit coupling a gap in r²SCAN+rVV10 is usually too narrow, so it needn't be nearer the real one than the gap without.", "r²SCAN+rVV10 can choose the wrong magnetic order, or give one to a crystal that really has none."], "caution": "Some of these results are doubtful; see the notes after them.", "values": {"refractive_index_at_long_wavelengths": 2.13, "electronic_permittivity": 4.52, "refractive_index_at_589_nm": 2.3, "refractive_index_at_589_nm_by_polarisation": {"at 10° from a": 2.02, "at 26° from c": 2.29, "along b": 2.55}, "birefringence_at_long_wavelengths": 0.359, "birefringence_at_589_nm": 0.523, "abbe_number": null, "onset_of_direct_absorption_at_1_per_μm_eV": 2.47, "onset_above_band_gap_eV": 0.31, "onset_of_direct_absorption_at_10_per_μm_eV": 3.16, "direct_absorption_at_589_nm_per_μm": 0, "efficiency_of_an_ideal_solar_cell_0.5_μm_thick_by_direct_absorption_percent": 14.4}, "structure": {"cell": {"a": 8.088, "b": 4.225, "c": 9.607, "beta": 105.44}, "sites": [["Cs", "2e", 0.2018, 0.25, 0.3199], ["Np", "2e", 0.3182, 0.25, 0.8355], ["Se", "2e", 0.673, 0.25, 0.3538], ["Se", "2e", 0.6846, 0.25, 0.9615], ["F", "2e", 0.0475, 0.25, 0.7769]], "relaxed_in": "r²SCAN+rVV10", "starting_structure": "a calculated one from the Alexandria database"}, "ground_state": {"method": "r²SCAN+rVV10", "program": "dft", "energy_above_hull_meV_per_atom": 12, "magnetic_order": "antiferromagnetic", "kind_of_order_is_decided_in_this_method": false}, "notes_on_the_results": {"notes": ["Every transition is moved up by 1.15 eV, which makes the least direct gap 2.16 eV, as in HSE06. That is also its band gap.", "The transition across r²SCAN+rVV10's least direct gap, at the zone-boundary point k = (0, 0.5, 0.5), is forbidden or nearly so: its Kane energy 2|p|²/m is under 0.01 eV. No transition at that point up to 3.0 eV higher has a mean Kane energy of 1 eV.", "Direct absorption that is under 1 per μm, but can still matter in a thick piece, begins at the least direct gap of 2.16 eV.", "Some polarisation reaches 1 per μm at 2.18 eV, and at 2.74 eV all of them do, a spread of 0.56 eV. The first polarisation lies at 39° from c and the last at 24° from a, 89° apart. In between, the strongest absorption falls back to 0.53 per μm, at 2.42 eV.", "Up to 9 eV, the mean ε₂, smoothed by 0.1 eV, has peaks of 3.2 at 4.2 eV, 4.8 at 5.2 eV, 3.4 at 6.1 eV and 4.4 at 7.8 eV.", "The mean index rises by 0.2273 from 656 to 486 nm, for an Abbe number of 5.7, which doesn't count, since the crystal absorbs at or near those wavelengths.", "Sunlight (AM1.5G) offers 11.3 mA/cm² above the band gap of 2.16 eV, of which a film 500 nm thick on a mirror, with no reflection at its front, absorbs 8.4. With only the radiative loss of a perfect absorber with that gap, a film's efficiency would be 14.4%. That is as uncertain as the absorption near the edge.", "The shift exceeds the gap that it corrects, so the strength of the absorption near the edge is uncertain. Where that absorption is strong, the index is uncertain too, even at long wavelengths. In a magnet one shift for all transitions is crude, and those within an ion's own shell, which colour many such crystals, are missing. With Np, spin–orbit coupling could lower the edge by anything from almost nothing to about 1.2 eV, and no value from this spectrum is corrected for that. If p, d or f levels of Np form a band edge, spin–orbit coupling mixes them, which can brighten a weak or forbidden transition, though not one that parity forbids, and can shrink the spread between polarisations. r²SCAN+rVV10 misplaces the f levels of Np, so the transitions from or to them are unreliable.", "The remaining notes are on the crystal's structure and ground state.", "The magnetic order is undecided, since the lowest states are too close to rank with confidence."]}, "run_times": {"this_property": ["HSE06 single point with band energies, 2 runs (10 atoms, 30 k-points, bands at 7 k-points, spin-polarised): 8.3 to 12 min each on 16 vCPUs (Intel Xeon).", "PBEsol+U single point, 2 runs (10 atoms, 12 k-points, spin-polarised): 10 s to 2.8 min each on 4 vCPUs.", "PBEsol+U search for the lowest filling of the orbitals (10 atoms, 12 k-points, spin-polarised, light settings): 61 s on 4 vCPUs (AMD EPYC).", "r²SCAN+rVV10 single point with independent-particle optics, 2 runs (10 atoms, 144 k-points, spin-polarised): 7.4 min (1 k-point for the optics, 41 empty bands) and 18 min (80 empty bands, k·p interpolation between the k-points) on 16 vCPUs (Intel Xeon).", "Together these used 12 vCPU-hours."]}}